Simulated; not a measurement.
{"formula": "Ca2Cu4SnAs3", "space_group": "P-4m2", "property": "relaxed structure and formation energy", "method": {"name": "r²SCAN", "program": "dft", "known_error": "On compounds other than oxides and halides in our tests, it missed measured formation enthalpies by 0.06 eV per atom and volumes by 1.6% on average. Its competing phases and elements may have used any of our builds. Put on one zero, their energies agreed within 0.13 meV per atom in nine of ten, but about one magnetic run in fifty ended in another state."}, "notes": ["A learned potential took the relaxation's first steps, and DFT finished it. No distortion of lower symmetry was looked for, except any that an order of spins or orbitals brings, so the crystal may be unstable against one.", "The values with spin–orbit coupling rest on a further run, with no atom moved. All the others leave it out.", "The hull is built from a list of measured and predicted phases of these elements, in the same method. Most of those were relaxed by a learned potential and then loosely by DFT, which in a few left the potential's cell as it was.", "In our tests the cohesive energies of 22 transition metals missed by 0.4 eV per atom on average, and a compound carries its elements' errors in proportion.", "The states at the Fermi level are averaged over about 0.1 eV.", "A label such as Cu1 counts that element's sites, in the structure's order.", "Our list of phases has no other structure of this formula, so none was compared.", "r²SCAN puts grey tin, the reference for Sn, about 0.1 eV per atom too far below white tin, the metal (against the real difference in Mehl et al., arXiv:2010.07168). So a metal's formation energy can be about 0.1 eV too high for each Sn atom, as our fit to measured intermetallics also finds, with a wide scatter. That changes its energy above the hull only where elemental Sn is a competing phase."], "values": {"formation_energy_eV_per_atom": -0.531, "energy_above_hull_meV_per_atom": 57, "cohesive_energy_eV_per_atom": 3.69, "band_gap_eV": 0.0, "states_at_fermi_level_per_eV_per_atom": 0.29, "unenhanced_sommerfeld_coefficient_mJ_per_K2_per_mol_of_atoms": 0.68, "density_g_per_cm3": 6.13, "volume_Å3_per_atom": 18.37, "magnetic_order": "none", "formation_energy_with_spin_orbit_eV_per_atom": -0.531, "band_gap_with_spin_orbit_eV": 0.0, "states_at_fermi_level_with_spin_orbit_per_eV_per_atom": 0.28, "dimensions_of_bonding": 3, "is_polar": false, "nearest_neighbours_Å": {"Cu–As": 2.35, "Cu–Sn": 2.6, "Ca–As": 3.12}, "neighbours": {"Ca": "6 As (4 at 3.12 and 2 at 3.55 Å), 8 Cu (4 at 3.19 and 4 at 3.23 Å) and 2 Sn at 3.55 Å [1 more As at 3.79 Å]", "Cu1 and Cu2": "4 As at 2.50 Å, 4 Cu at 2.95 Å and 4 Ca at 3.19 Å [CuAs₄ tetrahedron]", "Cu3": "3 As (1 at 2.35 and 2 at 2.60 Å) and 2 Sn at 2.60 Å [CuAs₃, flat, with angles of 107 and 127°]", "Sn": "4 Cu at 2.60 Å, 4 As at 2.95 Å and 4 Ca at 3.55 Å", "As1": "4 Cu at 2.60 Å, 4 Sn at 2.95 Å and 4 Ca at 3.55 Å", "As2": "5 Cu (1 at 2.35 and 4 at 2.50 Å) and 4 Ca at 3.12 Å"}, "lowest_mixture_of_other_formulas": [{"formula": "CaCuAs", "space_group": "P6_3/mmc", "share_of_atoms": 0.525, "formation_energy_eV_per_atom": -0.946, "structure_is_from": "the Materials Project"}, {"formula": "Cu", "share_of_atoms": 0.2}, {"formula": "CuSn2As3", "space_group": "Cc", "share_of_atoms": 0.15, "formation_energy_eV_per_atom": -0.101, "structure_is_from": "Alexandria"}, {"formula": "CaSn2As2", "space_group": "R-3m", "share_of_atoms": 0.125, "formation_energy_eV_per_atom": -0.61, "structure_is_by_analogy": true}], "energy_above_that_mixture_meV_per_atom": 57}, "structure": {"cell": {"a": 4.168, "c": 10.571}, "sites": [["Ca", "2g", 0, 0.5, 0.2284], ["Cu", "1a", 0, 0, 0], ["Cu", "1b", 0.5, 0.5, 0], ["Cu", "2g", 0, 0.5, 0.647], ["Sn", "1c", 0.5, 0.5, 0.5], ["As", "1d", 0, 0, 0.5], ["As", "2g", 0, 0.5, 0.8695]], "relaxed_in": "r²SCAN", "before_relaxation": {"source": "a calculated one from the Alexandria database", "space_group": "P-4m2", "cell": {"a": 4.199, "c": 10.71}, "sites": [["Ca", "2g", 0, 0.5, 0.2292], ["Cu", "1a", 0, 0, 0], ["Cu", "1b", 0.5, 0.5, 0], ["Cu", "2g", 0, 0.5, 0.6488], ["Sn", "1c", 0.5, 0.5, 0.5], ["As", "1d", 0, 0, 0.5], ["As", "2g", 0, 0.5, 0.8703]]}}, "notes_on_the_results": {"notes": ["Through its 6 As, Ca shares faces with 2 Ca, edges with 2 Ca, 9 Cu and 2 Sn, and corners with 8 Ca (Ca–As–Ca 131 to 141°), 10 Cu and 4 Sn. Through their 4 As, Cu1 and Cu2 each share edges with 4 Ca and 4 Cu, and corners with 8 Ca and 8 Cu (Cu–As–Cu 113 to 123°). Through its 3 As, Cu3 shares edges with 5 Ca and 2 Sn, and corners with 2 Ca, 10 Cu (Cu–As–Cu 107 to 123°) and 4 Sn. Through its 4 As, Sn shares edges with 4 Ca, 4 Cu and 4 Sn, and corners with 8 Ca, 8 Cu and 4 Sn (Sn–As–Sn 180°).", "The formation energy is relative to fcc Ca, fcc Cu, grey Sn and black As (not its usual form).", "No lower state came from starting with parallel spins."]}, "run_times": {"relaxation_and_ground_state": ["The learned potential PET-MAD, first guess at the structure, which DFT may not use (10 atoms): 10 s on 4 vCPUs (Intel Xeon).", "r²SCAN single point, 5 runs (10 atoms): from 17 s (196 k-points, light settings) to 36 s (486 k-points) on 4 vCPUs (AMD EPYC), summing to 2.0 min.", "r²SCAN relaxation (10 atoms, 196 k-points, 5 steps): 28 s on 4 vCPUs (Intel Xeon).", "r²SCAN single point with band energies (10 atoms, 256 k-points, bands at 126 k-points): 21 s on 16 vCPUs (AMD EPYC).", "r²SCAN single point with density of states (10 atoms, 147 k-points, 1,176-point k-mesh for the density of states): 44 s on 4 vCPUs (AMD EPYC).", "r²SCAN+SOC single point with density of states (10 atoms, 147 k-points, 1,176-point k-mesh for the density of states): 43 s on 16 vCPUs (AMD EPYC).", "Together these used 31 vCPU-minutes."]}}